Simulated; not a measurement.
{"formula": "C18H15Cl2N3O2", "space_group": "P-1", "property": "band gap", "method": {"name": "HSE06, without phonons or spin–orbit coupling, but for the values that name the coupling", "program": "dft", "known_error": "In our tests on crystals of molecules or rare-gas atoms, HSE06's gap was 2 to 4.6 eV narrower than our G₀W₀'s and 3.8 narrower than one measured band gap, though 0.3 above one edge of absorption."}, "notes": ["HSE06's band edges were sought on its k-mesh, at points where the ground state's bands lie at or near their edges, and where its own levels pointed to a narrower gap. So a place that symmetry doesn't fix is usually taken from those bands, and is only rough.", "Coordinates of k are in the reciprocal axes of the conventional cell."], "values": {"band_gap_eV": 4.11, "gap_type": "indirect", "valence_top_at": "zone-boundary point k = (0.5, 0.5, 0.5)", "conduction_bottom_at": "near k = (0.08, 0.2, 0.53)", "least_direct_gap_eV": 4.15, "least_direct_gap_at": "near k = (0.29, 0.17, 0.51)", "band_gap_with_spin_orbit_eV": 4.11}, "structure": {"cell": {"a": 7.718, "b": 8.976, "c": 13.202, "alpha": 74.24, "beta": 78.9, "gamma": 73.05}, "sites": [["C", "2i", -0.0037, 0.0189, 0.3443], ["C", "2i", 0.0279, 0.2973, 0.8404], ["C", "2i", 0.0338, 0.1421, 0.374], ["C", "2i", 0.0714, 0.2351, 0.0299], ["C", "2i", 0.0699, 0.7363, 0.3248], ["C", "2i", 0.0842, 0.7414, 0.213], ["C", "2i", 0.1158, 0.8667, 0.355], ["C", "2i", 0.1957, 0.1133, 0.4155], ["C", "2i", 0.2077, 0.3325, 0.8013], ["C", "2i", 0.2261, 0.7964, 0.1359], ["C", "2i", 0.2776, 0.8433, 0.3963], ["C", "2i", 0.3191, 0.9643, 0.426], ["C", "2i", 0.3322, 0.7448, 0.9556], ["C", "2i", 0.3548, 0.6089, 0.9177], ["C", "2i", 0.3829, 0.3316, 0.2013], ["C", "2i", 0.4076, 0.195, 0.1639], ["C", "2i", 0.4499, 0.8445, 0.9141], ["C", "2i", 0.4961, 0.5719, 0.8388], ["H", "2i", -0.0169, 0.2371, 0.1047], ["H", "2i", 0.0261, 0.5684, 0.5476], ["H", "2i", 0.0643, 0.7425, 0.6347], ["H", "2i", 0.1611, 0.1149, 0.0333], ["H", "2i", 0.1534, 0.3199, 0.0178], ["H", "2i", 0.1966, 0.4604, 0.7887], ["H", "2i", 0.226, 0.2079, 0.4401], ["H", "2i", 0.2586, 0.3005, 0.7255], ["H", "2i", 0.2648, 0.5306, 0.9523], ["H", "2i", 0.3086, 0.2665, 0.856], ["H", "2i", 0.2709, 0.3631, 0.2614], ["H", "2i", 0.318, 0.1157, 0.196], ["H", "2i", 0.4468, 0.9403, 0.457], ["H", "2i", 0.431, 0.9516, 0.9419], ["H", "2i", 0.5132, 0.4659, 0.8098], ["O", "2i", 0.0075, 0.5, 0.6196], ["O", "2i", 0.3565, 0.8415, 0.1454], ["N", "2i", 0.026, 0.629, 0.4049], ["N", "2i", 0.0419, 0.7164, 0.0558], ["N", "2i", 0.1913, 0.7821, 0.0378], ["Cl", "2i", 0.2098, 0.9462, 0.703], ["Cl", "2i", 0.4317, 0.6576, 0.4129]], "relaxed_in": "r²SCAN+rVV10", "starting_structure": "a measured one from the Crystallography Open Database"}, "ground_state": {"method": "r²SCAN+rVV10", "program": "dft", "energy_above_hull_meV_per_atom": 342, "band_gap_eV": 3.25, "magnetic_order": "none"}, "notes_on_the_results": {"notes": ["Spin–orbit coupling doesn't change the gap in r²SCAN on this structure, and so is taken not to change HSE06's.", "The remaining notes are on the crystal's structure and ground state.", "Its volume ends 5% smaller than in the measured structure from which it began. The calculation leaves out thermal and zero-point expansion."]}, "run_times": {"this_property": ["HSE06 single point with band energies (80 atoms, 8 k-points, bands at 6 k-points): 62 s on 32 vCPUs (Intel Xeon).", "r²SCAN single point, 2 runs (80 atoms): 15 s (18 k-points) and 25 s (60 k-points) on 16 vCPUs (Intel Xeon).", "r²SCAN single point with band energies, 3 runs (80 atoms, 18 k-points): from 23 s (bands at 15 k-points) to 78 s (bands at 70 k-points) on 16 vCPUs (Intel Xeon), summing to 2.5 min.", "r²SCAN+SOC single point with band energies (80 atoms, 18 k-points, with a search for the band edges over many further k-points): 71 s on 16 vCPUs (Intel Xeon).", "Together these used 1.7 vCPU-hours.", "Of these, the runs added for a study of the band edges with spin–orbit coupling (methods run: r²SCAN, r²SCAN+SOC) used 69 vCPU-minutes.", "A calculation may also rest on runs that weren't added for it."]}}